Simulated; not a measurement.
{"formula": "Sr2PtTeO6", "space_group": "C2/m", "property": "effective masses", "method": {"name": "r²SCAN without spin–orbit coupling or phonons, as the bare bands' conductivity masses, averaged over each edge's carriers at 300 K", "program": "The DFT code and BoltzTraP2 26.3.1"}, "notes": ["A carrier's mass is the harmonic mean over directions.", "The distance to the next band is the least at one k-point, among the states within 0.1 eV of the edge.", "Spin–orbit coupling on its heavy atoms can change the masses markedly.", "Values are capped at 50 mₑ. A heavier mass is only rough, and the interpolation's noise can make it far too light.", "Coordinates of k are in the reciprocal axes of the conventional cell.", "The remaining notes are on the crystal's structure and ground state.", "In our tests on compounds of Rh, Ir, Pd, Pt or Au with oxygen or a halogen, the gap in r²SCAN was typically 30 to 50% narrower than HSE06's, which may itself be too wide."], "caution": "Some of these results are doubtful; see the notes after them.", "structure": {"cell": {"a": 10.858, "b": 5.39, "c": 5.002, "beta": 108.31}, "sites": [["Sr", "4i", 0.2299, 0, 0.7189], ["Pt", "2a", 0, 0, 0], ["Te", "2d", 0, 0.5, 0.5], ["O", "4i", 0.3308, 0, 0.2327], ["O", "8j", 0.0743, 0.2481, 0.3112]], "relaxed_in": "r²SCAN", "starting_structure": "a calculated one from the Alexandria database"}, "values": {"electron_mass_mₑ": 2.4, "electron_masses_by_direction_mₑ": {"along b": 1.4, "along c": 2.2, "normal to the bc plane": 19}, "electron_density_of_states_mass_mₑ": 4.6, "effective_density_of_conduction_states_at_300_K_per_cm3": 2.5e+20, "conduction_bottom_at": "near k = (0, 0.5, 0.5)", "distance_to_the_next_conduction_band_eV": 1.49, "hole_mass_mₑ": 3.1, "hole_masses_by_direction_mₑ": {"along b": 1.5, "along c": 3.7, "normal to the bc plane": "over 50"}, "hole_density_of_states_mass_mₑ": 6.9, "effective_density_of_valence_states_at_300_K_per_cm3": 4.6e+20, "valence_top_at": "zone-boundary point k = (0.5, 0.5, −0.5)", "distance_to_the_next_valence_band_eV": 0.48}, "ground_state": {"method": "r²SCAN", "program": "dft", "energy_above_hull_meV_per_atom": 21, "magnetic_order": "none"}, "notes_on_the_results": {"notes": ["The valence band comes within 0.02 eV of its top at a point near k = (0, 0.5, 0.5) too.", "Holes, whose edge lies at the zone-boundary point k = (0.5, 0.5, −0.5): 1.47 mₑ along b, 3.72 along c and 250 normal to the bc plane, with a harmonic mean of 3.14. Their band comes within 0.02 eV of that edge at a point near k = (0, 0.5, 0.5), where the gap counts as direct. Their density-of-states mass, with all bands and valleys, is 6.93 mₑ. At the edge's own wavevector, the next band lies 0.51 eV lower. Among the states within 0.1 eV of the edge, that vertical distance falls to about 0.48 eV.", "HSE06 puts the conduction bottom at Γ, so the electrons' masses may differ from these."], "on_the_method": {"known_error": "We have no test on bands as narrow as its holes', whose masses depend strongly on the functional, and whose real carriers often hop as small polarons."}}, "run_times": {"this_property": ["r²SCAN single point with band energies, 2 runs (10 atoms, 72 k-points): 7 s (bands at 2 k-points) and 16 s (bands at 112 k-points) on 4 vCPUs (AMD EPYC).", "r²SCAN single point with band energies, 4 runs (10 atoms, 72 k-points): from 10 s (bands at 320 k-points) to 14 s (bands at 287 k-points) on 16 vCPUs (AMD EPYC), summing to 48 s.", "BoltzTraP2, band interpolation and Boltzmann transport (10 atoms, 2 bands, 630 irreducible k-points): 5 s on 4 vCPUs (AMD EPYC).", "Together these used 15 vCPU-minutes."]}}